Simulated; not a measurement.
{"formula": "Ag2Al2Te3Se", "space_group": "C2", "property": "electronic permittivity and Born charges", "method": {"name": "HSE06 perturbation theory, with the ions held, on the structure from r²SCAN+rVV10", "program": "dft", "known_error": "In our tests of HSE06 on 19 crystals without moments, the electronic permittivity was typically 2% from the measured one, and at worst 35% too low."}, "notes": ["Those differ slightly, which adds to the error of any difference between the runs, and can by itself fail a check.", "The indices and the reflectance, at normal incidence, hold well below the gap and above the vibrations, and the polarisability is by Clausius and Mossotti's relation. A single permittivity is a mean over directions, and the single index and the reflectance follow from the mean electronic permittivity. The principal indices are listed lowest first, and the birefringence is their spread.", "Tensors have x along a and y in the plane of a and b, and a Born tensor is that of the atom at its site's listed position, with a row for each direction of the field. An element's sites are numbered in the structure's order.", "The structure's stability wasn't tested in HSE06.", "The values leave out spin–orbit coupling.", "The remaining notes are on the crystal's structure and ground state.", "r²SCAN+rVV10 puts Cu's and Ag's filled d levels too high, so such a compound's gap is typically 0.6 to 1.1 eV too narrow, and can close.", "With spin–orbit coupling a gap in r²SCAN+rVV10 is usually too narrow, so it needn't be nearer the real one than the gap without."], "caution": "Some of these results are doubtful; see the notes after them.", "structure": {"cell": {"a": 13.175, "b": 6.289, "c": 6.218, "beta": 117.11}, "sites": [["Ag", "4c", 0.1188, 0, 0.8582], ["Al", "4c", 0.1205, 0.4774, 0.3822], ["Te", "2a", 0, 0.7102, 0], ["Te", "4c", 0.25, 0.7346, 0.7307], ["Se", "2b", 0, 0.27, 0.5]], "relaxed_in": "r²SCAN+rVV10", "starting_structure": "a calculated one from the Open Quantum Materials Database"}, "values": {"electronic_permittivity": 6.89, "refractive_index": 2.62, "principal_refractive_indices": [2.6, 2.637, 2.638], "birefringence": 0.038, "reflectance_below_the_gap": 0.201, "electronic_polarisability_Å3_per_formula_unit": 36.3, "electronic_permittivity_tensor": [[6.77, 0, -0.04], [0, 6.96, 0], [-0.04, 0, 6.95]], "born_charges_e": [{"site": "Ag", "mean": 1.09, "tensor": [[0.94, 0.04, -0.09], [-0.02, 1.19, -0.04], [-0.07, -0.1, 1.14]]}, {"site": "Al", "mean": 2.5, "tensor": [[2.57, 0.08, 0.07], [-0.1, 2.43, 0.16], [0.05, -0.19, 2.5]]}, {"site": "Te1", "mean": -1.68, "tensor": [[-1.13, 0, -0.11], [0, -1.62, 0], [-0.2, 0, -2.3]]}, {"site": "Te2", "mean": -1.68, "tensor": [[-1.6, -0.42, -0.14], [-0.55, -1.82, -0.24], [-0.12, -0.25, -1.62]]}, {"site": "Se", "mean": -2.14, "tensor": [[-2.68, 0, 0.41], [0, -2.0, 0], [0.5, 0, -1.74]]}]}, "ground_state": {"method": "r²SCAN+rVV10", "program": "dft", "energy_above_hull_meV_per_atom": 15, "magnetic_order": "none"}, "notes_on_the_results": {"notes": ["The field's k-mesh was a little too coarse. So HSE06's response is corrected by two thirds of the change that r²SCAN shows from that mesh to a converged one, since HSE06's electronic permittivity changed by about that share in our tests. Uncorrected, the mean electronic permittivity is 6.76."]}, "run_times": {"this_property": ["HSE06 single point (8 atoms, 24 k-points): 14 s on 16 vCPUs (AMD EPYC).", "HSE06 DFPT permittivity and Born charges with their ground state (8 atoms, 24 k-points): 9.2 min on 16 vCPUs (AMD EPYC).", "HSE06 DFPT permittivity and Born charges with their ground state (8 atoms, 75 k-points): 18 min on 32 vCPUs (AMD EPYC).", "r²SCAN DFPT permittivity and Born charges with their ground state (8 atoms, 24 k-points): 93 s on 4 vCPUs (AMD EPYC).", "r²SCAN DFPT permittivity and Born charges with their ground state (8 atoms, 75 k-points): 1.7 min on 16 vCPUs (AMD EPYC).", "r²SCAN DFPT permittivity and Born charges with their ground state (8 atoms, 72 k-points, 6×6×6 k-mesh for the density and further k-points of its own for the field's response): 59 s on 16 vCPUs (AMD EPYC).", "Together these used 13 vCPU-hours."]}}